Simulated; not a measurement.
{"formula": "BaCe2ZnP4", "space_group": "Cmcm", "property": "spin–orbit splittings at the band edges", "method": {"name": "r²SCAN with spin–orbit coupling", "program": "dft", "known_error": "In our tests on 11 semiconductors with no atom heavier than tellurium, r²SCAN's split-off energies were typically 5% under the measured ones (in Carrier and Wei, arXiv:cond-mat/0403409), while its gaps are usually too narrow, and its spin splittings have had only one test against measurement (Sakano et al., arXiv:1205.3005)."}, "notes": ["The bands, and so the gap, were made self-consistent with spin–orbit coupling, with no atom moved.", "The crystal has an inversion, which with time reversal keeps every level twofold, so no band's spins are split.", "Coordinates of k are in the reciprocal axes of the conventional cell.", "The remaining notes are on the crystal's structure and ground state.", "r²SCAN leaves the 4f electron of trivalent Ce at the Fermi level, which can make an insulator a metal. A partly filled 4f shell has several states in r²SCAN, and a calculation can end in one that is up to 0.1 eV per atom above the lowest."], "caution": "The crystal's structure or ground state is in some doubt; see the notes after the results.", "structure": {"cell": {"a": 4.13, "b": 13.932, "c": 13.795}, "sites": [["Ba", "4c", 0, 0.1088, 0.25], ["Ce", "8f", 0, 0.3674, 0.0571], ["Zn", "4c", 0, 0.8414, 0.25], ["P", "4a", 0, 0, 0], ["P", "4c", 0, 0.433, 0.25], ["P", "8f", 0, 0.2599, 0.6125]], "relaxed_in": "r²SCAN+rVV10", "starting_structure": "a calculated one from the Alexandria database"}, "values": {"r²SCAN_gap_without_the_coupling_eV": 0.67, "r²SCAN_gap_with_the_coupling_eV": 0.65, "valence_top_at": "near k = (0.18, 0, 0)", "conduction_bottom_at": "zone-boundary point k = (0, 1, 0)", "valence_spin_splitting_meV": 0, "valence_spin_splitting_coefficient_α_eV_Å": 0, "conduction_spin_splitting_meV": 0, "conduction_spin_splitting_coefficient_α_eV_Å": 0}, "ground_state": {"method": "r²SCAN+rVV10", "program": "dft", "energy_above_hull_meV_per_atom": 45, "magnetic_order": "none"}, "notes_on_the_results": {"notes": ["Without the coupling, neither edge is a threefold level that lies clear of the other bands, so no split-off energy is given.", "The remaining notes are on the crystal's structure and ground state.", "At its size, the gap in r²SCAN+rVV10 is typically 20 to 40% too narrow, by our tests, and can be under half the real one.", "Its Ce comes out tetravalent, with no moment, which is doubtful in a compound without N, O, F or Cl: in our tests Ce was trivalent in all 30 such compounds that had a gap and a measured structure, though most of their formulas ask for that. So the real crystal, if it exists, may have moments on Ce, and then a narrower gap or none, whatever the method's usual error."]}, "run_times": {"this_property": ["r²SCAN single point, 2 runs (16 atoms): 14 s (24 k-points) and 37 s (96 k-points) on 4 vCPUs (Intel Xeon).", "r²SCAN single point with band energies, 2 runs (16 atoms, 80 k-points): 18 s (bands at 19 k-points) and 42 s (bands at 85 k-points) on 16 vCPUs (Intel Xeon).", "r²SCAN single point with band energies (16 atoms, 80 k-points, bands at 7 k-points): 38 s on 4 vCPUs (Intel Xeon).", "r²SCAN+SOC single point with band energies (16 atoms, 48 k-points, with a search for the band edges over many further k-points): 34 s on 16 vCPUs (Intel Xeon).", "Together these used 31 vCPU-minutes."]}}